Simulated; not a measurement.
{"series": "Ions by the loss of OH from GeCl(OH)ₙ, in the gas", "what_changes": "the number of OH ligands, n", "about": "These values are gathered from the members' own records, and the series may have further members that aren't given here. A pair of members is compared in the methods that have both. The methods disagree on it if two put it in opposite orders, each by more than any stated margin, and it's otherwise too close to tell if one is within that margin. Signs are counted likewise. A percentage is null where the mean size is within the margin. Agreement between methods doesn't show that they're right.", "quantities": [{"quantity": "the threshold at 0 K of dissociative attachment, with the electron on what is lost, in eV", "methods_and_checks": ["A threshold is the least energy that an electron has to bring for the parts at rest, with no barrier or resonance calculated, and a negative one means that the step gives out energy. Single points in PySCF, in a triple-zeta basis with diffuse functions (quadruple zeta for CCSD(T)), on ωB97X-D3(BJ) structures, with a shared spin–orbit shift and, unless the value is vertical, zero-point energy. A member may never have been made. Each ion has the lowest form that any start reached. Other isomers weren't searched for, and may lie lower. Thresholds of attachment aren't checked against measurements."], "members": [{"member": "e⁻ + GeCl(OH) → GeCl + OH⁻", "ωB97M-V": 2.73, "PBE0-D3(BJ)": 2.75, "r²SCAN-D4": 2.77, "B2GP-PLYP-D3(BJ)": 2.72, "CCSD(T)": 2.7}, {"member": "e⁻ + GeCl(OH)2 → GeCl(OH) + OH⁻", "ωB97M-V": 0.3, "PBE0-D3(BJ)": 0.51, "r²SCAN-D4": 0.59, "B2GP-PLYP-D3(BJ)": 0.35, "CCSD(T)": 0.32}, {"member": "e⁻ + GeCl(OH)3 → GeCl(OH)2 + OH⁻", "ωB97M-V": 2.59, "PBE0-D3(BJ)": 2.59, "r²SCAN-D4": 2.51, "B2GP-PLYP-D3(BJ)": 2.61, "CCSD(T)": 2.7}], "agreement": {"margin": 0.05, "all methods": {"on_each_member's_sign": {"agree": 3, "disagree": 0}, "on_each_pair's_order": {"agree": 2, "disagree": 0, "too_close_to_tell": 1}}, "PBE0-D3(BJ) against ωB97M-V": {"on_each_member's_sign": {"agree": 3, "disagree": 0}, "on_each_pair's_order": {"agree": 3, "disagree": 0}, "mean_difference": 0.0767, "mean_absolute_difference_as_percent_of_the_mean_size": 4.1, "mean_absolute_difference_in_changes_between_members_as_percent_of_their_mean_size": 8.6}, "r²SCAN-D4 against ωB97M-V": {"on_each_member's_sign": {"agree": 3, "disagree": 0}, "on_each_pair's_order": {"agree": 3, "disagree": 0}, "mean_difference": 0.0833, "mean_absolute_difference_as_percent_of_the_mean_size": 7.3, "mean_absolute_difference_in_changes_between_members_as_percent_of_their_mean_size": 15.2}, "B2GP-PLYP-D3(BJ) against ωB97M-V": {"on_each_member's_sign": {"agree": 3, "disagree": 0}, "on_each_pair's_order": {"agree": 3, "disagree": 0}, "mean_difference": 0.02, "mean_absolute_difference_as_percent_of_the_mean_size": 1.4, "mean_absolute_difference_in_changes_between_members_as_percent_of_their_mean_size": 2.5}, "CCSD(T) against ωB97M-V": {"on_each_member's_sign": {"agree": 3, "disagree": 0}, "on_each_pair's_order": {"agree": 2, "disagree": 0, "too_close_to_tell": 1}, "mean_difference": 0.0333, "mean_absolute_difference_as_percent_of_the_mean_size": 2.8, "mean_absolute_difference_in_changes_between_members_as_percent_of_their_mean_size": 5.8}}}, {"quantity": "the threshold at 0 K of dissociative ionisation, in eV", "methods_and_checks": ["A threshold is the least energy that an electron has to bring for the parts at rest, with no barrier or resonance calculated, and a negative one means that the step gives out energy. Single points in PySCF, in a triple-zeta basis with diffuse functions (quadruple zeta for CCSD(T)), on ωB97X-D3(BJ) structures, with a shared spin–orbit shift and, unless the value is vertical, zero-point energy. A member may never have been made. Each ion has the lowest form that any start reached. Other isomers weren't searched for, and may lie lower. The check that follows covers only the members that are marked as within it. On 16 measured thresholds of dissociative ionisation (of halomethanes, three hydrides and three carbonyls), ωB97M-V is off by a mean of 0.25 eV (2.1%), which passes the limit of 3% that was set beforehand, as do its trends."], "members": [{"member": "e⁻ + GeCl(OH) → GeCl⁺ + OH + 2 e⁻", "ωB97M-V": 11.75, "PBE0-D3(BJ)": 11.75, "r²SCAN-D4": 11.87, "B2GP-PLYP-D3(BJ)": 11.79, "CCSD(T)": 11.86}, {"member": "e⁻ + GeCl(OH)2 → GeCl(OH)⁺ + OH + 2 e⁻", "ωB97M-V": 12.01, "PBE0-D3(BJ)": 11.97, "r²SCAN-D4": 12.03, "B2GP-PLYP-D3(BJ)": 12.04, "CCSD(T)": 12.14}, {"member": "e⁻ + GeCl(OH)3 → GeCl(OH)2⁺ + OH + 2 e⁻", "ωB97M-V": 12.28, "PBE0-D3(BJ)": 12.19, "r²SCAN-D4": 12.23, "B2GP-PLYP-D3(BJ)": 12.29, "CCSD(T)": 12.4}], "agreement": {"margin": 0.05, "all methods": {"on_each_member's_sign": {"agree": 3, "disagree": 0}, "on_each_pair's_order": {"agree": 3, "disagree": 0}}, "PBE0-D3(BJ) against ωB97M-V": {"on_each_member's_sign": {"agree": 3, "disagree": 0}, "on_each_pair's_order": {"agree": 3, "disagree": 0}, "mean_difference": -0.0433, "mean_absolute_difference_as_percent_of_the_mean_size": 0.4, "mean_absolute_difference_in_changes_between_members_as_percent_of_their_mean_size": 17.0}, "r²SCAN-D4 against ωB97M-V": {"on_each_member's_sign": {"agree": 3, "disagree": 0}, "on_each_pair's_order": {"agree": 3, "disagree": 0}, "mean_difference": 0.03, "mean_absolute_difference_as_percent_of_the_mean_size": 0.5, "mean_absolute_difference_in_changes_between_members_as_percent_of_their_mean_size": 32.1}, "B2GP-PLYP-D3(BJ) against ωB97M-V": {"on_each_member's_sign": {"agree": 3, "disagree": 0}, "on_each_pair's_order": {"agree": 3, "disagree": 0}, "mean_difference": 0.0267, "mean_absolute_difference_as_percent_of_the_mean_size": 0.2, "mean_absolute_difference_in_changes_between_members_as_percent_of_their_mean_size": 5.7}, "CCSD(T) against ωB97M-V": {"on_each_member's_sign": {"agree": 3, "disagree": 0}, "on_each_pair's_order": {"agree": 3, "disagree": 0}, "mean_difference": 0.12, "mean_absolute_difference_as_percent_of_the_mean_size": 1.0, "mean_absolute_difference_in_changes_between_members_as_percent_of_their_mean_size": 3.8}}}, {"quantity": "the threshold at 0 K of dissociative attachment, with the electron on what remains, in eV", "methods_and_checks": ["A threshold is the least energy that an electron has to bring for the parts at rest, with no barrier or resonance calculated, and a negative one means that the step gives out energy. Single points in PySCF, in a triple-zeta basis with diffuse functions (quadruple zeta for CCSD(T)), on ωB97X-D3(BJ) structures, with a shared spin–orbit shift and, unless the value is vertical, zero-point energy. A member may never have been made. Each ion has the lowest form that any start reached. Other isomers weren't searched for, and may lie lower. Thresholds of attachment aren't checked against measurements."], "members": [{"member": "e⁻ + GeCl(OH) → GeCl⁻ + OH", "ωB97M-V": 3.22, "PBE0-D3(BJ)": 3.01, "r²SCAN-D4": 2.99, "B2GP-PLYP-D3(BJ)": 3.21, "CCSD(T)": 3.19}, {"member": "e⁻ + GeCl(OH)2 → GeCl(OH)⁻ + OH", "ωB97M-V": 1.26, "PBE0-D3(BJ)": 1.27, "r²SCAN-D4": 1.34, "B2GP-PLYP-D3(BJ)": 1.34, "CCSD(T)": 1.34}, {"member": "e⁻ + GeCl(OH)3 → GeCl(OH)2⁻ + OH", "ωB97M-V": 1.17, "PBE0-D3(BJ)": 1.22, "r²SCAN-D4": 1.21, "B2GP-PLYP-D3(BJ)": 1.31, "CCSD(T)": 1.39}], "agreement": {"margin": 0.05, "all methods": {"on_each_member's_sign": {"agree": 3, "disagree": 0}, "on_each_pair's_order": {"agree": 2, "disagree": 0, "too_close_to_tell": 1}}, "PBE0-D3(BJ) against ωB97M-V": {"on_each_member's_sign": {"agree": 3, "disagree": 0}, "on_each_pair's_order": {"agree": 2, "disagree": 0, "too_close_to_tell": 1}, "mean_difference": -0.05, "mean_absolute_difference_as_percent_of_the_mean_size": 4.8, "mean_absolute_difference_in_changes_between_members_as_percent_of_their_mean_size": 12.7}, "r²SCAN-D4 against ωB97M-V": {"on_each_member's_sign": {"agree": 3, "disagree": 0}, "on_each_pair's_order": {"agree": 3, "disagree": 0}, "mean_difference": -0.0367, "mean_absolute_difference_as_percent_of_the_mean_size": 6.2, "mean_absolute_difference_in_changes_between_members_as_percent_of_their_mean_size": 15.1}, "B2GP-PLYP-D3(BJ) against ωB97M-V": {"on_each_member's_sign": {"agree": 3, "disagree": 0}, "on_each_pair's_order": {"agree": 2, "disagree": 0, "too_close_to_tell": 1}, "mean_difference": 0.07, "mean_absolute_difference_as_percent_of_the_mean_size": 4.1, "mean_absolute_difference_in_changes_between_members_as_percent_of_their_mean_size": 7.3}, "CCSD(T) against ωB97M-V": {"on_each_member's_sign": {"agree": 3, "disagree": 0}, "on_each_pair's_order": {"agree": 2, "disagree": 0, "too_close_to_tell": 1}, "mean_difference": 0.09, "mean_absolute_difference_as_percent_of_the_mean_size": 5.8, "mean_absolute_difference_in_changes_between_members_as_percent_of_their_mean_size": 12.2}}}]}